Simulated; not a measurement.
{"formula": "Mg7Ag2Zn2", "space_group": "Imm2", "property": "orbital make-up of the electronic states", "method": {"name": "r²SCAN, with Löwdin's projections of the states", "program": "our DFT code", "known_error": "In our tests on 61 crystals, our DFT code and VASP agreed within 0.05 eV on a centre and 1 point on a share nine times in ten, but another choice of orbitals often changes a share by 10 to 60% of itself, and typically moves a centre by 0.1 eV, or by 0.3 for an early metal's d and 0.7 for a metal's p."}, "notes": ["Our DFT code projects the states on free atoms' orbitals, made orthogonal by Löwdin's method, and our own script averages over energy, so counts and shares are approximate.", "A shell's centre is the mean energy of the middle 80% of its filled states, over all its element's atoms, and its marks are the means around their 10% and 90% points. Its count includes its share of the bonds, so a formally empty shell has one too.", "In our tests against measurement (in arXiv:1505.05245 and arXiv:2007.11150), r²SCAN put the d states of Zn and Cd 1.6 to 3.2 eV too high.", "Energies are from the Fermi level, and states are counted down to −12 eV, or −17 for Zn 3d. A shell may have gaps between its marks, so its centre is a mean and needn't be a level. Weight in a distant band can pull a mark far out, and the centre too.", "Densities of states are of both spins, and are converged to about 5%, except beside narrow peaks and in dips. Those at the Fermi level are averaged over about 0.1 eV, so beside a steep edge they take in its tail."], "caution": "Some of these results are doubtful; see the notes after them.", "structure": {"cell": {"a": 3.127, "b": 15.407, "c": 9.081}, "sites": [["Mg", "2a", 0, 0, 0], ["Mg", "4d", 0, 0.1006, 0.4506], ["Mg", "4d", 0, 0.3305, 0.6641], ["Mg", "4d", 0, 0.3521, 0.256], ["Ag", "4d", 0, 0.2485, 0.9515], ["Zn", "2a", 0, 0, 0.7009], ["Zn", "2b", 0, 0.5, 0.7557]], "relaxed_in": "r²SCAN", "starting_structure": "a calculated one from the Alexandria database"}, "values": {"filled_shells": {"Ag 4d": {"electrons_per_atom": 9.9, "centre_eV": -5.46, "lower_mark_eV": -5.9, "upper_mark_eV": -4.9}, "Zn 3d": {"electrons_per_atom": 10.0, "centre_eV": -7.55, "lower_mark_eV": -7.6, "upper_mark_eV": -7.4}}, "states_at_the_fermi_level_per_eV_per_atom": 0.34, "mean_states_per_eV_per_atom_in_ranges_from_the_fermi_level": {"−1.5 to 0 eV": 0.35, "−0.3 to 0 eV": 0.35, "0 to 0.3 eV": 0.34, "0 to 1.5 eV": 0.32}, "shares_at_the_fermi_level_percent": {"Ag 4d": 1, "the rest": 99}, "states_at_the_fermi_level_per_eV_per_atom_of_its_element": {"Ag 4d": 0.023, "Zn 3d": 0.004}}, "ground_state": {"method": "r²SCAN", "program": "our DFT code", "energy_above_hull_meV_per_atom": 86, "magnetic_order": "none"}, "notes_on_the_results": {"notes": ["Within 1.5 eV of the Fermi level the density of states, per eV and atom and averaged over about 0.1 eV, is highest (0.37) at −1.00 eV. Within 1.5 eV of the Fermi level it is lowest (0.28) at +0.75 eV.", "The rest of the states lies in shells that aren't named, such as most elements' outer s, or in no orbital, as between the atoms. At the Fermi level it is so large that the named shells are a poor description. Most metals' empty p shells aren't projected on, so their neighbours' counts and shares take in part of that weight."]}, "run_times": {"this_property": ["Our DFT code, r²SCAN single point with density of states (11 atoms, 12×12×12 k-mesh, 22×22×22 k-mesh for the density of states): 4.0 min on 16 vCPUs (AMD EPYC)."]}}